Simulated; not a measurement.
{"material": "amorphous SiO₂/largely crystalline HfO₂ with an oxide layer of 75% Y and 25% Sc", "family": "dipole layers between amorphous silica and largely crystalline hafnia", "design": {"dopant": "Y", "codopant": "Sc", "share": 25}, "added_cations_1e14_per_cm2": {"Sc": 1.81, "Y": 5.44}, "method": "Learned potentials made this structure. NEP89 quenched the two films, and PET-MAD relaxed them, and then, with every mass set to 25 u, melted the middle of the stack at 5000 K, held it at 3200 K for 4.5 ps, cooled it to 1400 K in 9 ps and then to 100 K, and relaxed it. r²SCAN at 500 eV (PAW, Γ point, dipole correction) then relaxed it for up to 12 steps, towards 0.12 eV/Å. Atoms tagged 0 stayed where the potentials put them, and those tagged 2 moved as one body. The undoped stacks' and crystalline oxides' values were calculated beforehand in the DFT code, with the same PAW files. A threshold shift is the vacuum step of a blank, which is the same stack with a layer of HfO₂, less this stack's.", "check_against_measurements": "This method missed its check: for six elements, differences between mean shifts were 0.32 V off, where 0.25 was allowed and predicting no change gives 0.44. That supports a large change's direction, and not its size. The other quantities are unchecked. Measured with Sc alone, in other stacks: −0.05 V for a whole film of its oxide, with fixed charge taken out (Adachi et al., ECS Transactions 11(4), 157, 2007). Measured with Y alone, in other stacks: −0.14 V for 0.1 nm of its oxide, and −0.22 V for 0.7 nm (Zheng et al., IEEE Transactions on Electron Devices, 2022).", "limits": "There is no silicon channel, gate metal or fixed charge, and the layer was put at the interface by hand. The potentials have no explicit long-range electrostatics. PET-MAD's energies favour large dipoles more than r²SCAN's do, so it probably exaggerates differences between layers. The slab's free faces can set its gap. The melt's height is fixed by an assumed volume for each oxide, which the added thickness mostly repeats.", "note": "This is one small glass. Its step scatters from glass to glass by 0.6 to 1.2 V, depending on the layer, so only the mean of many is a prediction. A state's shares are as the DFT code divides it among the atoms, and another division would give other shares.", "zero_of_the_shifts": "The blank only adds HfO₂ to HfO₂, which should shift nothing, yet its vacuum step lies 0.26 ± 0.05 V from that of the stack with no layer, for an unknown cause. So the zero of these shifts is unsure by about that much, and those from the blank were mostly more negative than the measured ones.", "threshold_shift_of_all_cells_V": {"mean": -0.371, "standard_error": 0.071, "cells": 128, "mean_from_the_stack_with_no_layer": -0.106}, "r2SCAN": {"vacuum_step_hafnia_less_silica_eV": -0.567, "slab_gap_eV": 4.316, "highest_filled_state_shares": {"O": 0.96, "Si": 0.0, "Hf": 0.03, "Y": 0.01, "Sc": 0.0}, "lowest_empty_state_shares": {"O": 0.52, "Si": 0.04, "Hf": 0.27, "Y": 0.11, "Sc": 0.06}, "threshold_shift_V": -0.431, "largest_force_left_eV_per_angstrom": 0.053, "dopants": {"Sc": {"effective_coordination_number": 4.62, "oxygen_bond_angstrom": 2.086, "share_of_its_oxygens_on_Si": 0.1, "share_of_its_oxygens_on_Hf": 0.8}, "Y": {"effective_coordination_number": 5.28, "oxygen_bond_angstrom": 2.253, "share_of_its_oxygens_on_Si": 0.25, "share_of_its_oxygens_on_Hf": 0.67}}, "Si_O_Si_bridges": 45, "oxygens_on_one_Si": 6, "O_O_bonds": 0}, "structure_from_the_learned_potentials": {"cell_angstrom": [10.5, 10.5, 29.0], "elements": "O O Si Si Si Si O Si O O O Si O O O O O O O O Si Si Si Si O O O O O O O Si O O O O O O Si O Si O O O Si Si Si Si O O Si Si Si O O O Si O O O O O O Si Si Si O O O O O O Hf O O O Hf O Hf O O Hf Hf O Hf O O O O Hf O Hf Hf O O O O O O O O O O O O O O O O Hf O O Hf Hf O Hf O O O O Hf Hf Hf O Hf Hf Hf Hf O O O O O O Hf O O O O Hf Hf O O Hf O O Y Y O O Sc Y O Sc O O O O Y Y O O Y O", "tags": "01000011111001110101001001000010001001101101101111101111101100010011000011211122222122212221112211222121211111121222211212121221121122211211212111111111111111111111", "positions_angstrom": [[1.488, 1.186, 6.93], [3.633, 1.316, 10.057], [5.208, 3.607, 6.274], [2.001, 6.512, 8.495], [0.108, 1.765, 7.624], [2.524, 10.424, 6.704], [8.798, 3.079, 11.088], [8.714, 0.525, 12.272], [0.89, 3.514, 11.009], [4.032, 0.078, 12.325], [10.165, 1.264, 11.901], [10.142, 4.735, 7.924], [2.964, 9.984, 8.223], [10.006, 9.085, 10.295], [4.558, 9.28, 9.952], [4.812, 2.698, 11.864], [0.076, 7.246, 5.13], [10.496, 7.419, 12.541], [6.92, 10.474, 6.143], [5.456, 7.015, 10.86], [5.449, 0.636, 6.476], [6.545, 5.991, 6.416], [1.677, 3.488, 12.431], [3.738, 6.014, 6.139], [5.057, 3.62, 7.89], [4.558, 4.782, 10.189], [7.717, 6.801, 5.66], [5.443, 2.107, 5.797], [2.614, 6.814, 5.306], [1.752, 9.341, 5.772], [1.484, 9.62, 11.978], [5.653, 4.68, 8.954], [9.348, 0.839, 7.115], [1.266, 7.563, 7.499], [7.718, 8.013, 10.548], [9.539, 5.99, 7.104], [3.376, 6.123, 7.724], [2.848, 9.422, 14.257], [8.12, 4.3, 10.305], [9.103, 8.836, 6.245], [4.068, 7.849, 10.582], [0.016, 1.787, 9.26], [10.342, 3.314, 7.144], [9.397, 9.625, 12.845], [4.468, 4.295, 11.749], [9.23, 7.217, 6.06], [3.738, 1.506, 11.67], [6.964, 6.979, 11.517], [2.942, 4.546, 12.389], [9.179, 4.681, 9.191], [10.247, 2.403, 10.742], [4.172, 0.146, 9.102], [2.935, 9.398, 12.68], [7.894, 1.263, 13.413], [7.688, 5.474, 11.335], [4.963, 8.61, 16.528], [0.048, 8.836, 11.845], [7.96, 9.428, 8.34], [2.523, 1.348, 15.796], [7.985, 0.135, 10.841], [6.523, 4.466, 5.848], [3.907, 4.44, 5.711], [3.986, 0.092, 5.957], [8.409, 9.321, 9.93], [1.427, 7.761, 5.882], [8.323, 10.082, 6.913], [5.316, 4.993, 12.918], [2.737, 7.184, 9.822], [5.176, 6.732, 5.949], [1.083, 5.178, 8.535], [6.45, 5.825, 8.066], [5.37, 0.556, 8.096], [6.422, 7.299, 16.7], [4.723, 5.98, 17.845], [7.53, 4.334, 22.047], [5.856, 5.75, 15.451], [2.546, 2.92, 17.005], [9.247, 5.368, 20.209], [7.53, 8.115, 23.426], [0.535, 6.868, 21.845], [4.03, 4.34, 22.057], [5.781, 5.45, 22.33], [4.028, 8.118, 23.432], [5.735, 0.847, 20.032], [5.78, 0.206, 22.339], [0.53, 4.339, 22.056], [9.28, 1.569, 23.819], [7.229, 7.141, 13.1], [2.279, 1.574, 23.826], [4.03, 2.87, 23.45], [5.78, 1.571, 23.817], [0.4, 6.406, 19.637], [7.699, 6.641, 19.625], [9.436, 7.744, 19.178], [2.28, 9.266, 23.863], [2.28, 4.018, 23.87], [4.295, 3.185, 18.35], [10.429, 8.197, 16.057], [9.276, 4.014, 23.868], [0.533, 9.593, 22.047], [4.022, 1.62, 21.863], [9.218, 0.475, 20.313], [2.279, 6.823, 23.81], [6.734, 8.061, 18.603], [7.529, 1.616, 21.861], [7.284, 3.4, 15.849], [4.117, 8.606, 19.429], [6.872, 3.221, 18.594], [0.661, 3.153, 16.4], [3.747, 10.159, 15.852], [1.859, 7.559, 18.733], [4.018, 6.869, 21.846], [7.733, 1.738, 19.539], [0.532, 8.116, 23.431], [5.782, 9.262, 23.858], [2.28, 0.212, 22.344], [7.53, 9.589, 22.04], [3.717, 0.462, 18.116], [1.985, 2.562, 18.965], [4.028, 9.593, 22.047], [2.371, 9.503, 18.775], [0.53, 2.869, 23.451], [3.859, 1.784, 19.697], [9.281, 6.819, 23.798], [0.375, 1.453, 19.658], [9.28, 5.45, 22.33], [2.28, 5.456, 22.335], [4.033, 6.626, 19.628], [5.814, 5.841, 20.255], [5.783, 4.016, 23.869], [6.791, 3.76, 9.639], [0.416, 5.692, 17.718], [5.778, 6.822, 23.797], [0.532, 1.621, 21.864], [7.53, 2.867, 23.447], [2.331, 5.602, 20.233], [0.508, 10.386, 18.396], [9.279, 9.259, 23.856], [7.463, 5.678, 17.774], [1.466, 7.196, 16.667], [9.282, 0.206, 22.34], [2.365, 9.063, 16.829], [7.528, 6.862, 21.843], [5.74, 4.249, 17.292], [2.497, 6.35, 15.278], [8.908, 5.641, 15.136], [5.754, 9.942, 18.251], [7.308, 4.835, 14.029], [7.727, 0.436, 17.968], [0.748, 3.515, 13.698], [9.366, 9.566, 17.245], [9.145, 7.666, 14.315], [7.814, 8.566, 16.036], [3.984, 5.355, 14.603], [3.99, 3.88, 15.916], [3.55, 8.026, 12.113], [9.543, 0.526, 15.848], [2.386, 1.99, 12.43], [0.596, 1.623, 14.783], [7.446, 1.194, 15.593], [5.476, 0.623, 16.082], [9.502, 2.672, 18.886], [9.276, 4.324, 17.051], [2.306, 0.42, 20.29]]}, "structure_after_r2SCAN": {"cell_angstrom": [10.5, 10.5, 29.0], "elements": "O O Si Si Si Si O Si O O O Si O O O O O O O O Si Si Si Si O O O O O O O Si O O O O O O Si O Si O O O Si Si Si Si O O Si Si Si O O O Si O O O O O O Si Si Si O O O O O O Hf O O O Hf O Hf O O Hf Hf O Hf O O O O Hf O Hf Hf O O O O O O O O O O O O O O O O Hf O O Hf Hf O Hf O O O O Hf Hf Hf O Hf Hf Hf Hf O O O O O O Hf O O O O Hf Hf O O Hf O O Y Y O O Sc Y O Sc O O O O Y Y O O Y O", "tags": "01000011111001110101001001000010001001101101101111101111101100010011000011211122222122212221112211222121211111121222211212121221121122211211212111111111111111111111", "positions_angstrom": [[1.488, 1.186, 6.93], [3.638, 1.352, 10.011], [5.208, 3.607, 6.274], [2.001, 6.512, 8.495], [0.108, 1.765, 7.624], [2.524, 10.424, 6.704], [8.837, 3.15, 11.096], [8.77, 0.579, 12.198], [0.935, 3.569, 10.89], [4.058, 0.148, 12.276], [10.222, 1.33, 11.865], [10.142, 4.735, 7.924], [2.964, 9.984, 8.223], [10.016, 9.092, 10.177], [4.545, 9.298, 9.961], [4.822, 2.759, 11.808], [0.076, 7.246, 5.13], [10.54, 7.46, 12.411], [6.92, 10.474, 6.143], [5.441, 7.04, 10.819], [5.449, 0.636, 6.476], [6.545, 5.991, 6.416], [1.681, 3.575, 12.336], [3.738, 6.014, 6.139], [5.057, 3.62, 7.89], [4.516, 4.824, 10.123], [7.717, 6.801, 5.66], [5.443, 2.107, 5.797], [2.614, 6.814, 5.306], [1.752, 9.341, 5.772], [1.54, 9.651, 11.712], [5.653, 4.68, 8.954], [9.348, 0.839, 7.115], [1.266, 7.563, 7.499], [7.7, 8.068, 10.511], [9.539, 5.99, 7.104], [3.376, 6.123, 7.724], [2.617, 9.708, 14.121], [8.122, 4.344, 10.311], [9.103, 8.836, 6.245], [4.051, 7.872, 10.591], [0.001, 1.795, 9.247], [10.342, 3.314, 7.144], [9.474, 9.676, 12.718], [4.466, 4.347, 11.681], [9.23, 7.217, 6.06], [3.746, 1.572, 11.619], [6.946, 7.045, 11.478], [2.947, 4.629, 12.308], [9.15, 4.688, 9.159], [10.273, 2.465, 10.708], [4.172, 0.146, 9.102], [2.902, 9.5, 12.583], [7.936, 1.328, 13.308], [7.702, 5.551, 11.304], [4.923, 8.872, 16.248], [0.101, 8.866, 11.706], [7.96, 9.428, 8.34], [2.471, 1.637, 15.649], [8.036, 0.194, 10.773], [6.523, 4.466, 5.848], [3.907, 4.44, 5.711], [3.986, 0.092, 5.957], [8.42, 9.353, 9.9], [1.427, 7.761, 5.882], [8.323, 10.082, 6.913], [5.337, 5.091, 12.786], [2.727, 7.196, 9.828], [5.176, 6.732, 5.949], [1.083, 5.178, 8.535], [6.45, 5.825, 8.066], [5.37, 0.556, 8.096], [6.347, 7.544, 16.464], [4.614, 6.247, 17.605], [7.453, 4.624, 21.791], [5.822, 5.946, 15.267], [2.423, 3.263, 16.782], [9.17, 5.644, 19.946], [7.454, 8.404, 23.17], [0.458, 7.158, 21.589], [3.953, 4.629, 21.801], [5.704, 5.74, 22.074], [3.951, 8.407, 23.176], [5.658, 1.098, 19.798], [5.704, 0.496, 22.083], [0.453, 4.628, 21.8], [9.203, 1.859, 23.563], [7.207, 7.255, 13.043], [2.202, 1.863, 23.57], [3.953, 3.159, 23.194], [5.703, 1.861, 23.56], [0.345, 6.646, 19.392], [7.61, 6.891, 19.376], [9.382, 7.985, 18.839], [2.203, 9.556, 23.607], [2.203, 4.308, 23.613], [4.185, 3.486, 18.13], [10.412, 8.369, 15.911], [9.2, 4.304, 23.612], [0.456, 9.882, 21.79], [3.946, 1.91, 21.607], [9.144, 0.716, 20.061], [2.202, 7.113, 23.554], [6.685, 8.318, 18.352], [7.452, 1.906, 21.605], [7.252, 3.593, 15.676], [4.08, 8.866, 19.186], [6.77, 3.44, 18.376], [0.519, 3.332, 16.208], [3.679, 10.45, 15.658], [1.81, 7.823, 18.556], [3.941, 7.158, 21.59], [7.65, 1.978, 19.322], [0.455, 8.406, 23.175], [5.705, 9.552, 23.602], [2.203, 0.502, 22.088], [7.453, 9.878, 21.784], [3.665, 0.706, 17.878], [1.899, 2.802, 18.702], [3.952, 9.883, 21.79], [2.32, 9.76, 18.56], [0.453, 3.159, 23.195], [3.791, 2.053, 19.442], [9.204, 7.109, 23.542], [0.299, 1.69, 19.408], [9.203, 5.739, 22.074], [2.203, 5.746, 22.079], [3.947, 6.894, 19.389], [5.736, 6.1, 19.998], [5.706, 4.305, 23.613], [6.775, 3.782, 9.69], [0.459, 5.878, 17.508], [5.701, 7.112, 23.541], [0.455, 1.911, 21.608], [7.453, 3.157, 23.191], [2.258, 5.841, 19.984], [0.449, 10.596, 18.185], [9.202, 9.549, 23.6], [7.354, 5.906, 17.564], [1.48, 7.42, 16.475], [9.205, 0.496, 22.083], [2.354, 9.286, 16.632], [7.452, 7.152, 21.586], [5.663, 4.497, 17.082], [2.457, 6.576, 15.053], [8.916, 5.794, 15.001], [5.678, 10.18, 18.032], [7.313, 4.98, 13.918], [7.654, 0.651, 17.761], [0.69, 3.62, 13.544], [9.298, 9.686, 17.132], [9.168, 7.794, 14.196], [7.792, 8.739, 15.813], [3.969, 5.599, 14.4], [3.932, 4.125, 15.681], [3.572, 8.092, 12.141], [9.506, 0.65, 15.713], [2.398, 2.08, 12.358], [0.525, 1.731, 14.659], [7.431, 1.376, 15.472], [5.424, 0.872, 15.871], [9.413, 2.915, 18.668], [9.223, 4.543, 16.901], [2.24, 0.704, 20.039]]}, "run_times": ["melt and quench of 2 cells with the learned potential PET-MAD, 64 runs (164 atoms): 2,374 to 6,176 s each on 4 vCPUs (AMD EPYC, Intel Xeon).", "r²SCAN relaxation, 128 runs (164 atoms): 116 to 1,543 s each on 16 vCPUs (AMD EPYC, Intel Xeon).", "HSE06 single point, 4 runs (164 atoms): 417 to 856 s each on 16 vCPUs (AMD EPYC, Intel Xeon)."]}